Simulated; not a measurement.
{"property": "hyperfine couplings of a paramagnetic defect, as ESR and ENDOR would see them", "host": "wurtzite GaN", "formula": "GaN", "defect": "Fe on a site of Ga next to Li on a site of Ga", "symbol": "Fe_Ga–Li_Ga", "charge": -1, "spin_S": "3", "method": "Every coupling is calculated by DFT, and not measured, in the plane-wave PAW program VASP 6.6.1 (a patched build), with the tensors as in Szász, Hornos, Marsman and Gali (Phys. Rev. B 88, 075202). Each is under its method's name: the screened hybrid HSE06; DD-PBE0, an unscreened hybrid with a share of 1/ε∞ = 0.184 of exact exchange (with ε∞ from r²SCAN in our DFT code); the meta-GGA r²SCAN; or the GGA PBEsol. With less exact exchange a trapped carrier tends to spread further. The cell has 156 sites, on r²SCAN's lattice from our DFT code, with the Γ point alone, a cutoff of 435 eV and the PAW files Fe_pv, Ga_d_GW, Li_sv_GW and N. The starting structure and the spin came from an earlier search over sites, shapes and spins, in r²SCAN and HSE06 in our DFT code. HSE06 relaxed it at that spin, aiming at forces under 0.05 eV/Å. Each method was then made self-consistent at that one structure and spin, from HSE06's orbitals. To show the one k-point's error, which is probably smaller in the hybrids, PBEsol was also run on a 2×2×2 Monkhorst–Pack mesh. The contact term includes VASP's perturbative term for the core's polarisation at Fe and N, which VASP finds with a GGA's potential in every method. It leaves out the frozen core's polarisation at Ga. No zero-field splitting is given, since this method can't give one for spins on heavier atoms or on separate anions. The calculation is scalar-relativistic, with no spin–orbit coupling, and so has no g shift and no orbital term. It has no vibrations either. Nuclear spins, moments and abundances are from EasySpin's table, after Stone (IAEA INDC(NDS)-0658 and 0650).", "lab_check": "For transition-metal guests' own nuclei, the method missed its check against 28 measured couplings: HSE06's median error in a coupling's size was 39%, with 8 within 30%. DD-PBE0's was 39%, r²SCAN's 51% and PBEsol's 48%. Even the 16 d³ and d⁵ ions of V to Fe, which have little orbital moment, were all too small in size in HSE06, by 30 to 57%. The 5 d⁷ and d⁸ ions of Co, Ni and Cu, whose orbital term is left out, were all too large, by 15 to 216%. For nuclei other than transition-metal guests' own, the method passed its check against 73 measured couplings of 45 centres: HSE06's median error in a coupling's size was 7%, with 65 within 30%. DD-PBE0's was 7%, r²SCAN's 10% and PBEsol's 19%. HSE06's median error in 16 measured quadrupole couplings' sizes was 8%, and 58 of 71 centres had the point group of their source's model. Signs weren't checked, and many of the measured values were read from abstracts or from others' tables. Another 8 measured centres have no finished calculation.", "known_error": "In tests in HSE06 on a few centres, the largest coupling of the atom with the most spin changed by up to 7% in a cell twice as large (5 centres, in SiC, AlN, Si₃N₄ and HfO₂), by up to 3% with a higher cutoff and finer grids (9 centres), and by under 1% when relaxed further (10). In the first two of those tests, weaker couplings changed by up to 11% and 6%. All of those were at the Γ point. For five more centres in smaller cells of InGaZnO₄, In₂O₃ and ZnO, three of them at a mean-value point, the higher cutoff and finer grids changed none by over 4%. In narrower gaps the spin reaches further, and the errors are larger: for Se⁺ in Si, in PBEsol, 512 sites on a mesh changed the nearest Si's coupling by about 20%, and a weaker one by over a factor of two. Each PAW file was tested on a few small radicals or free ions, against all-electron X2C in PySCF in the same functional, with the coupling's operator by our own code. Each isotope below has VASP's error in a for the worst test with s-like spin, and for the worst with pure p or d spin, whose a comes from polarisation alone, where there was such a test. Those errors are percentages of the all-electron HSE06 value, and a positive one lies on the side away from zero. With p or d spin, much of r²SCAN's and PBEsol's difference from HSE06 in a is this error in the core's treatment, so b and the atoms' spins compare the functionals more fairly. The field gradients weren't tested in that way. Quadrupole couplings of B, Zn, Ga, Ge and In may be somewhat off. Searching 61 defects again, with three times the random moves, found a lower state at 7 of their 183 stable charges (4%).", "definitions": "Couplings are for H = S·A·I, with the state's whole spin S, and include the sign of the isotope's magnetic moment. The isotropic part a is the contact term. The axial part b is half of the dipolar principal value of largest size, so an axial tensor has a + 2b along its axis and a − b across it. At g = 2, 28.0 MHz splits a line by 1 mT. Vzz is the electric field gradient's principal value of largest size, and η is |Vxx − Vyy|/|Vzz|. In the methods other than HSE06, b and Vzz are from the principal values whose axes lie nearest to HSE06's. An atom's spin is the net spin, in electrons, of all the space that is nearer to it than to any other atom, so a vacancy's is shared among its neighbours. The parts by angular momentum are those within its PAW sphere, which misses much of a diffuse orbital and can take in some of a neighbour's. Places are in Å from the defect's middle. They and the axes are in the Cartesian frame of the primitive cell below. A small v is a vacancy.", "notes": ["The search's lowest state has opposed spins, whose couplings one determinant can't give, so the state with those spins parallel is given by our choice.", "Another state, with Sz = 2, was relaxed too, and in HSE06 lies 0.18 eV below this one, so this isn't HSE06's ground state. That one has opposed spins, and so is a mixture of spin states, whose own energies usually lie further apart.", "In PBEsol and PBEsol on the mesh a level is partly filled, or a filled one lies above an empty one, so there the state isn't a gapped ground state at this spin.", "Spin lies in the d shell of Fe. Except in high-spin d⁵ and octahedral d³, the missing orbital term can change its couplings by up to a factor of three, or even their sign.", "The quadrupole coupling of Li may be somewhat too large. "], "structure_in_HSE06": {"in_words": "One Fe lies on a 4-fold site of Ga, with 4 N at 1.88 to 2.00 Å. One Li lies on a 4-fold site of Ga, with 4 N at 1.96 to 2.39 Å. Those two atoms are 3.21 Å apart.", "atoms_as_element_x_y_z_spin": ["Fe -0.87 0.50 1.26 4.11", "Li 0.87 -0.50 -1.26 0.03", "N 0.70 -0.40 0.73 0.27", "N 0.70 -2.32 -1.98 0.02", "N 2.35 0.56 -1.98 0.02", "N -2.51 -0.43 0.63 0.14", "N -0.88 2.39 0.63 0.14", "N -0.89 0.51 3.25 0.15", "N -1.09 0.63 -2.04 0.79"]}, "spin_on_all_atoms_by_element": {"HSE06": {"Fe": 4.11, "Ga": 0.09, "Li": 0.03, "N": 1.77}, "DD-PBE0": {"Fe": 4.04, "Ga": 0.11, "Li": 0.03, "N": 1.82}, "r²SCAN": {"Fe": 3.97, "Ga": 0.11, "Li": 0.03, "N": 1.89}, "PBEsol": {"Fe": 3.81, "Ga": 0.18, "Li": 0.04, "N": 1.98}, "PBEsol on the mesh": {"Fe": 3.8, "Ga": 0.19, "Li": 0.04, "N": 1.97}}, "isotopes": {"⁵⁷Fe": {"I": "1/2", "γ/2π_MHz/T": 1.379, "natural_abundance_percent": 2.119, "tests_on_radicals": {"with pure d spin": {"all_electron_a_in_HSE06_MHz": -40.0, "VASP's_error_percent": {"HSE06": -3, "r²SCAN": 23, "PBEsol": 2}}}}, "⁷Li": {"I": "3/2", "γ/2π_MHz/T": 16.548, "Q_barn": -0.04, "natural_abundance_percent": 92.41, "tests_on_radicals": {"with s-like spin": {"all_electron_a_in_HSE06_MHz": 385, "VASP's_error_percent": {"HSE06": -5, "r²SCAN": -7, "PBEsol": -4}}}}, "¹⁴N": {"I": "1", "γ/2π_MHz/T": 3.078, "Q_barn": 0.02044, "natural_abundance_percent": 99.632, "tests_on_radicals": {"with s-like spin": {"all_electron_a_in_HSE06_MHz": 127, "VASP's_error_percent": {"HSE06": 2, "r²SCAN": 13, "PBEsol": 5}}, "with pure p spin": {"all_electron_a_in_HSE06_MHz": 26.2, "VASP's_error_percent": {"HSE06": 6, "r²SCAN": 67, "PBEsol": 22}}, "VASP's_error_in_b_in_HSE06_percent": 3}}, "⁶⁹Ga": {"I": "3/2", "γ/2π_MHz/T": 10.248, "Q_barn": 0.171, "natural_abundance_percent": 60.108, "tests_on_radicals": {"with s-like spin": {"all_electron_a_in_HSE06_MHz": 1783, "VASP's_error_percent": {"HSE06": -1, "r²SCAN": -3, "PBEsol": 0}}, "with pure p spin": {"all_electron_a_in_HSE06_MHz": -310, "VASP's_error_percent": {"HSE06": 22, "r²SCAN": 31, "PBEsol": 5}}, "VASP's_error_in_b_in_HSE06_percent": -2}}}, "about_the_shells": "No symmetry was imposed on the runs. The approximate point group has those of the crystal's operations that keep the nearby atoms within 0.07 Å (0.2 Å in a flexible network, if its bonds match), and the main spins and their couplings within 15%, in HSE06 or on a mesh if one was run. Spins and tensors are averaged over it, since the supercell and its k-point often have less symmetry than the defect. Where they split like nuclei by more than that, the group found is too low. A shell is the nuclei of one element that lie about as far from the defect's middle and whose principal values match within about 5% of the largest, by symmetry or by chance. Its values are their mean, and its place, neighbours and axis are those of one of them. Only the defect's own atoms, those with the most spin and the most strongly coupled are given, and none that lies nearly as close to the defect's image in the next cell. The values are for one frozen structure, whose spin can be gathered on fewer atoms than ESR finds. A real centre that hops or tunnels between like distortions shows their average, and one on another of the host's sites may differ.", "approximate_point_group": "Cs", "shells": [{"nucleus": "⁵⁷Fe", "count": 1, "role": "the defect's own and the one with the most spin in HSE06", "place_Å": "-0.87 0.50 1.26", "neighbours": "4 N at 1.88 to 2.00 Å", "spin_on_each_atom": {"HSE06": 4.109, "DD-PBE0": 4.042, "r²SCAN": 3.97, "PBEsol": 3.805, "PBEsol on the mesh": 3.804}, "spin_in_its_sphere_in_HSE06": {"s": 0.019, "p": 0.089, "d": 3.912}, "isotropic_a_MHz": {"HSE06": -12.1, "DD-PBE0": -11.4, "r²SCAN": -8.41, "PBEsol": -8.73, "PBEsol on the mesh": -8.73}, "core's_part_of_a_in_HSE06_MHz": -22.6, "axial_b_MHz": {"HSE06": -0.15, "DD-PBE0": -0.16, "r²SCAN": -0.15, "PBEsol": -0.21, "PBEsol on the mesh": -0.22}, "principal_values_in_HSE06_MHz": [-12.4, -12.1, -11.9], "axis_of_b_in_HSE06": "0.61 -0.35 0.71"}, {"nucleus": "⁷Li", "count": 1, "role": "the defect's own", "place_Å": "0.87 -0.50 -1.26", "from_the_nearest_atom_with_the_most_spin_Å": 3.21, "neighbours": "3 N at 1.96 to 2.00 Å", "spin_on_each_atom": {"HSE06": 0.034, "DD-PBE0": 0.034, "r²SCAN": 0.031, "PBEsol": 0.036, "PBEsol on the mesh": 0.037}, "spin_in_its_sphere_in_HSE06": {"p": 0.003}, "isotropic_a_MHz": {"HSE06": -0.06, "DD-PBE0": -0.05, "PBEsol": 0.56, "PBEsol on the mesh": 0.62}, "axial_b_MHz": {"HSE06": -0.67, "DD-PBE0": -0.66, "r²SCAN": -0.64, "PBEsol": -0.57, "PBEsol on the mesh": -0.58}, "principal_values_in_HSE06_MHz": [-1.4, 1.14, 0.08], "axis_of_b_in_HSE06": "0.50 0.87 0.00", "quadrupole_coupling_eQVzz/h_MHz": {"HSE06": -0.35, "DD-PBE0": -0.34, "r²SCAN": -0.35, "PBEsol": -0.28, "PBEsol on the mesh": -0.28}, "η_in_HSE06": 0.1}, {"nucleus": "¹⁴N", "count": 1, "place_Å": "-1.09 0.63 -2.04", "from_the_nearest_atom_with_the_most_spin_Å": 3.31, "neighbours": "3 Ga at 1.94 to 1.95 Å", "spin_on_each_atom": {"HSE06": 0.794, "DD-PBE0": 0.758, "r²SCAN": 0.716, "PBEsol": 0.547, "PBEsol on the mesh": 0.567}, "spin_in_its_sphere_in_HSE06": {"s": 0.02, "p": 0.52}, "isotropic_a_MHz": {"HSE06": 4.79, "DD-PBE0": 4.32, "r²SCAN": 8.29, "PBEsol": 2.9, "PBEsol on the mesh": 2.97}, "core's_part_of_a_in_HSE06_MHz": -6.19, "axial_b_MHz": {"HSE06": 6.07, "DD-PBE0": 5.83, "r²SCAN": 5.58, "PBEsol": 4.11, "PBEsol on the mesh": 4.26}, "principal_values_in_HSE06_MHz": [16.9, -1.41, -1.14], "axis_of_b_in_HSE06": "0.82 -0.47 0.34", "quadrupole_coupling_eQVzz/h_MHz": {"HSE06": 4.36, "DD-PBE0": 4.07, "r²SCAN": 3.65, "PBEsol": 2.11, "PBEsol on the mesh": 2.29}, "η_in_HSE06": 0.02}, {"nucleus": "⁶⁹Ga", "count": 1, "place_Å": "-0.87 0.50 -3.97", "from_the_nearest_atom_with_the_most_spin_Å": 5.23, "neighbours": "4 N at 1.92 to 1.95 Å", "spin_on_each_atom": {"HSE06": -0.004, "DD-PBE0": -0.003, "r²SCAN": -0.005, "PBEsol": 0.0, "PBEsol on the mesh": 0.0}, "spin_in_its_sphere_in_HSE06": {"s": -0.005, "p": -0.011, "d": 0.01}, "isotropic_a_MHz": {"HSE06": -16.1, "DD-PBE0": -15.5, "r²SCAN": -16.4, "PBEsol": -11.9, "PBEsol on the mesh": -12.2}, "axial_b_MHz": {"HSE06": 0.48, "DD-PBE0": 0.47, "r²SCAN": 0.42, "PBEsol": 0.45, "PBEsol on the mesh": 0.45}, "principal_values_in_HSE06_MHz": [-16.7, -16.4, -15.1], "axis_of_b_in_HSE06": "-0.62 0.36 0.70", "quadrupole_coupling_eQVzz/h_MHz": {"HSE06": 14.1, "DD-PBE0": 13.4, "r²SCAN": 12.1, "PBEsol": 9.36, "PBEsol on the mesh": 9.82}, "η_in_HSE06": 0.72}, {"nucleus": "⁶⁹Ga", "count": 2, "place_Å": "2.28 0.50 1.26", "from_the_nearest_atom_with_the_most_spin_Å": 3.15, "neighbours": "4 N at 1.90 to 1.98 Å", "spin_on_each_atom": {"HSE06": 0.017, "DD-PBE0": 0.018, "r²SCAN": 0.019, "PBEsol": 0.025, "PBEsol on the mesh": 0.025}, "spin_in_its_sphere_in_HSE06": {"s": 0.004, "p": 0.008, "d": 0.007}, "isotropic_a_MHz": {"HSE06": 11.6, "DD-PBE0": 12.7, "r²SCAN": 13.3, "PBEsol": 17.4, "PBEsol on the mesh": 17.9}, "axial_b_MHz": {"HSE06": 1.24, "DD-PBE0": 1.31, "r²SCAN": 1.32, "PBEsol": 1.52, "PBEsol on the mesh": 1.51}, "principal_values_in_HSE06_MHz": [14.0, 10.6, 10.0], "axis_of_b_in_HSE06": "0.84 0.49 0.25", "quadrupole_coupling_eQVzz/h_MHz": {"HSE06": -14.9, "DD-PBE0": -14.5, "r²SCAN": -14.0, "PBEsol": -13.1, "PBEsol on the mesh": -13.1}, "η_in_HSE06": 0.44}, {"nucleus": "⁶⁹Ga", "count": 2, "place_Å": "-0.87 2.41 -1.30", "from_the_nearest_atom_with_the_most_spin_Å": 3.19, "neighbours": "4 N at 1.93 to 1.95 Å", "spin_on_each_atom": {"HSE06": 0.002, "DD-PBE0": 0.004, "r²SCAN": 0.003, "PBEsol": 0.011, "PBEsol on the mesh": 0.011}, "spin_in_its_sphere_in_HSE06": {"s": -0.004, "p": -0.006, "d": 0.012}, "isotropic_a_MHz": {"HSE06": -11.1, "DD-PBE0": -9.79, "r²SCAN": -10.0, "PBEsol": -3.54, "PBEsol on the mesh": -3.22}, "axial_b_MHz": {"HSE06": 0.65, "DD-PBE0": 0.66, "r²SCAN": 0.69, "PBEsol": 0.72, "PBEsol on the mesh": 0.73}, "principal_values_in_HSE06_MHz": [-12.2, -11.4, -9.82], "axis_of_b_in_HSE06": "0.03 -0.14 0.99", "quadrupole_coupling_eQVzz/h_MHz": {"HSE06": 13.6, "DD-PBE0": 13.2, "r²SCAN": 12.4, "PBEsol": 11.4, "PBEsol on the mesh": 11.4}, "η_in_HSE06": 0.18}, {"nucleus": "⁶⁹Ga", "count": 2, "place_Å": "-2.48 3.27 1.28", "from_the_nearest_atom_with_the_most_spin_Å": 3.21, "neighbours": "4 N at 1.94 to 1.95 Å", "spin_on_each_atom": {"HSE06": 0.008, "DD-PBE0": 0.009, "r²SCAN": 0.01, "PBEsol": 0.014, "PBEsol on the mesh": 0.014}, "spin_in_its_sphere_in_HSE06": {"s": 0.002, "p": 0.004, "d": 0.004}, "isotropic_a_MHz": {"HSE06": 5.45, "DD-PBE0": 6.1, "r²SCAN": 6.59, "PBEsol": 9.14, "PBEsol on the mesh": 9.62}, "axial_b_MHz": {"HSE06": 0.69, "DD-PBE0": 0.72, "r²SCAN": 0.71, "PBEsol": 0.82, "PBEsol on the mesh": 0.8}, "principal_values_in_HSE06_MHz": [6.82, 5.08, 4.44], "axis_of_b_in_HSE06": "0.77 -0.55 -0.31", "quadrupole_coupling_eQVzz/h_MHz": {"HSE06": -2.1, "DD-PBE0": -2.13, "r²SCAN": -2.22, "PBEsol": -2.4, "PBEsol on the mesh": -2.4}, "η_in_HSE06": 0.32}, {"nucleus": "¹⁴N", "count": 1, "place_Å": "0.70 -0.40 0.73", "from_the_nearest_atom_with_the_most_spin_Å": 1.88, "neighbours": "1 Fe at 1.88 Å, 2 Ga at 1.90 Å and 1 Li at 2.00 Å", "spin_on_each_atom": {"HSE06": 0.269, "DD-PBE0": 0.284, "r²SCAN": 0.297, "PBEsol": 0.319, "PBEsol on the mesh": 0.318}, "spin_in_its_sphere_in_HSE06": {"s": 0.012, "p": 0.177}, "isotropic_a_MHz": {"HSE06": 4.74, "DD-PBE0": 4.54, "r²SCAN": 6.08, "PBEsol": 3.89, "PBEsol on the mesh": 3.94}, "core's_part_of_a_in_HSE06_MHz": -2.21, "axial_b_MHz": {"HSE06": -0.78, "DD-PBE0": -0.81, "r²SCAN": -0.82, "PBEsol": -0.8, "PBEsol on the mesh": -0.8}, "principal_values_in_HSE06_MHz": [6.08, 4.97, 3.17], "axis_of_b_in_HSE06": "0.50 0.87 0.00", "quadrupole_coupling_eQVzz/h_MHz": {"HSE06": -1.37, "DD-PBE0": -1.36, "r²SCAN": -1.39, "PBEsol": -1.32, "PBEsol on the mesh": -1.33}, "η_in_HSE06": 0.65}], "agreement_between_methods": {"about": "Each is against HSE06. The overlap is 1 − Σ|s − s′|/Σ(|s| + |s′|) over all atoms, and is 1 where their spins are the same. The counts and the mean are over the shells above that have a principal value of 5 MHz or more in HSE06, and the mean is of the changes' sizes, in the principal value whose axis lies nearest to that of HSE06's largest.", "DD-PBE0": {"overlap_of_the_atoms'_spins": 0.98, "shells_with_the_same_sign_of_a": "7 of 7", "same_strongest_shell": false, "mean_change_in_the_largest_principal_value_percent": 7}, "r²SCAN": {"overlap_of_the_atoms'_spins": 0.96, "shells_with_the_same_sign_of_a": "7 of 7", "same_strongest_shell": true, "mean_change_in_the_largest_principal_value_percent": 16}, "PBEsol": {"overlap_of_the_atoms'_spins": 0.91, "shells_with_the_same_sign_of_a": "7 of 7", "same_strongest_shell": false, "mean_change_in_the_largest_principal_value_percent": 38}}, "host_crystal": {"space_group": "P6_3mc", "primitive_cell_Å": ["3.1839 0.0000 0.0000", "-1.5920 2.7574 0.0000", "0.0000 0.0000 5.1846"], "supercell_matrix": [[3, -1, 1], [-2, -3, 2], [1, -2, -2]], "nearest_image_Å": 12.6}, "run_times": ["a rough start in PBEsol or PBEsol+U, an HSE06 relaxation, and the couplings in HSE06 and then in the three other methods, and in PBEsol on a mesh, in VASP (156 atoms): 7,512 s on 32 vCPUs (AMD EPYC).", "a rough start in PBEsol or PBEsol+U and an HSE06 relaxation of the other state, in VASP (156 atoms): 5,116 s on 32 vCPUs (AMD EPYC)."]}